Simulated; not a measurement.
{"formula": "Zr2Co12B7", "space_group": "P-6", "property": "magnetic ground state among collinear orders", "method": {"name": "r²SCAN", "program": "dft", "known_error": "On metals of V to Ni other than oxides and halides in our tests, it told rightly whether a magnet has a net moment or is an antiferromagnet in 82 of 96, made strong magnets' net moments 14% too large on average, and gave moments to 13 of 22 that have no magnetic order. Its competing phases and elements may have used any of our builds. Put on one zero, their energies agreed within 0.13 meV per atom in nine of ten, but about one magnetic run in fifty ended in another state."}, "notes": ["The moments are spins alone, and a site's is that within a sphere whose radius is about 0.4 of its atom's shortest bond.", "A label such as Co1 counts that element's sites, in the structure's order.", "r²SCAN puts the magnetic metals Cr, Fe and Co too low in energy beside many of their compounds, so one that has been made can seem unstable, most of all where that element is among its competing phases.", "Plain r²SCAN's moments in the antiferromagnetic metals that we tested were about right where the measured ones are large, but 1 to 2 μB too high where those are about 2 μB or less. Plain r²SCAN also gives moments, small or large, to many metals that have no magnetic order."], "caution": "Some of these results are doubtful; see the notes after them.", "structure": {"cell": {"a": 8.271, "c": 3.344}, "sites": [["Zr", "1a", 0, 0, 0], ["Zr", "1d", "1/3", "2/3", 0.5], ["Co", "3j", 0.0935, 0.3913, 0], ["Co", "3j", 0.3921, 0.2178, 0], ["Co", "3k", 0.0564, 0.7706, 0.5], ["Co", "3k", 0.5465, 0.1183, 0.5], ["B", "1e", "2/3", "1/3", 0], ["B", "3j", 0.0792, 0.6317, 0], ["B", "3k", 0.2696, 0.0499, 0.5]], "relaxed_in": "r²SCAN", "starting_structure": "a calculated one from the Alexandria database"}, "values": {"magnetic_order": "antiferromagnetic", "kind_of_order_is_decided_in_this_method": false, "net_moment_μB_per_formula_unit": 0.0, "site_moments_μB": {"Co1": [0.07, -0.07, 0.0], "Co2": [0.1, -0.1, 0.03, -0.03], "Co3": [0.21, -0.21, 0.18, -0.18], "Co4": [0.91, -0.91, 0.85, -0.85], "B1": [0.03, -0.03]}, "list_of_orders": [{"order": "the ground state's order (spins opposed in 1/3 of the Co3–Co4 pairs at 2.45 Å, none of the Co3–Co3 pairs at 3.35 Å and none of the Co4–Co4 pairs at 3.35 Å)", "energy_meV_per_magnetic_atom": -3.7}, {"order": "parallel spins", "energy_meV_per_magnetic_atom": 0}, {"order": "spins opposed in half of the Co4–Co4 pairs at 3.35 Å (0.8 μB on only half of the Co)", "energy_meV_per_magnetic_atom": 4.8}]}, "ground_state": {"method": "r²SCAN", "program": "dft", "energy_above_hull_meV_per_atom": 89}, "notes_on_the_results": {"notes": ["By their coarse meshes of k-points, the list's energies can be several meV off.", "The magnetic order is undecided, since the lowest states are too close to rank with confidence. One of them has a net moment of 0.9 μB per formula unit, and the values are for another. Spins are parallel out to 4.28 Å, and opposed in 2/3 of the Co4–Co4 pairs at 5.61 Å and in 2/3 at 6.53 Å. That leaves out the Co atoms with smaller moments. The spins form (100) layers 2.3 to 4.9 Å apart, two up and two down.", "This is the lowest state found from ten collinear starts. The list's distances and energies, per magnetic atom, are from rougher runs with fewer k-points, on the structure relaxed from parallel spins. With the two compared states relaxed and with the full k-points, this state lies 3.7 meV per magnetic atom below parallel spins. The list leaves out further states, from +15.4 up. The atoms that count as magnetic here are 1/4 of the Co."]}}